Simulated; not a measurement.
{"formula": "AlPS4", "space_group": "I222", "property": "orbital make-up of the electronic states", "method": {"name": "r²SCAN+rVV10, with Löwdin's projections of the states", "program": "our DFT code", "known_error": "In our tests on 61 crystals, our DFT code and VASP agreed within 0.05 eV on a centre and 1 point on a share nine times in ten, but another choice of orbitals often changes a share by 10 to 60% of itself, and typically moves a centre by 0.1 eV, or by 0.3 for an early metal's d and 0.7 for a metal's p."}, "notes": ["Our DFT code projects the states on free atoms' orbitals, made orthogonal by Löwdin's method, and our own script averages over energy, so counts and shares are approximate.", "A shell's centre is the mean energy of the middle 80% of its filled states, over all its element's atoms, and its marks are the means around their 10% and 90% points. Its count includes its share of the bonds, so a formally empty shell has one too.", "Energies are from the valence-band top, and states are counted down to −17 eV. A shell may have gaps between its marks, so its centre is a mean and needn't be a level. Weight in a distant band can pull a mark far out, and the centre too.", "The shares of the highest filled and the lowest empty state are means over any states that are degenerate with them. Those within 0.3 eV can differ, since a flatter band nearby can outweigh that state.", "The remaining notes are on the crystal's structure and ground state.", "The gap in r²SCAN+rVV10 is typically 20 to 30% too narrow, by our tests."], "caution": "Some of these results are doubtful; see the notes after them.", "structure": {"cell": {"a": 5.652, "b": 5.681, "c": 9.124}, "sites": [["Al", "2a", 0, 0, 0], ["P", "2b", 0.5, 0, 0], ["S", "8k", 0.2233, 0.2941, 0.3765]], "relaxed_in": "r²SCAN+rVV10", "starting_structure": "a calculated one from the Materials Project"}, "values": {"filled_shells": {"Al 3p": {"electrons_per_atom": 1.6, "centre_eV": null, "lower_mark_eV": null, "upper_mark_eV": -1.7}, "P 3p": {"electrons_per_atom": 2.8, "centre_eV": null, "lower_mark_eV": null, "upper_mark_eV": -4.2}, "S 3p": {"electrons_per_atom": 4.5, "centre_eV": -2.48, "lower_mark_eV": -5.7, "upper_mark_eV": -0.6}}, "shares_within_0.3_eV_of_the_valence_band_top_percent": {"S 3p": 99, "the rest": 1}, "shares_within_0.3_eV_of_the_conduction_band_bottom_percent": {"S 3p": 51, "Al 3p": 6, "P 3p": 2, "the rest": 41}, "shares_of_the_highest_filled_state_percent": {"S 3p": 99, "the rest": 1}, "shares_of_the_lowest_empty_state_percent": {"S 3p": 56, "the rest": 44}}, "ground_state": {"method": "r²SCAN+rVV10", "program": "our DFT code", "energy_above_hull_meV_per_atom": 10, "magnetic_order": "none"}, "notes_on_the_results": {"notes": ["Part of Al 3p lies far down, among the s bands, which pull its lower mark down to −14.6 eV, and can pull its centre too, which comes out at −6.55 eV, so neither is given as a value.", "Part of P 3p lies far down, among the s bands, which pull its lower mark down to −13.3 eV, and can pull its centre too, which comes out at −7.53 eV, so neither is given as a value.", "The rest of the states lies in shells that aren't named, such as most elements' outer s, or in no orbital, as between the atoms. At the conduction-band bottom it is so large that the named shells are a poor description.", "The remaining notes are on the crystal's structure and ground state.", "The crystal lies 10 meV per atom above another structure of this formula, one built by analogy with a form of GaPS₄, in space group P2_1/c."]}, "run_times": {"this_property": ["Our DFT code, r²SCAN+rVV10 single point with density of states (6 atoms, 6×6×6 k-mesh, 12×12×12 k-mesh for the density of states): 13 s on 16 vCPUs (AMD EPYC)."]}}